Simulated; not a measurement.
{"formula": "CdSe", "space_group": "F-43m", "property": "Seebeck coefficient against doping and temperature", "of": {"carriers": "holes"}, "method": {"name": "Boltzmann equation at a constant relaxation time, on HSE06's bands with spin–orbit coupling, as our own script fitted them to its levels and r²SCAN's", "program": "The DFT code and BoltzTraP2 26.3.1", "known_error": "In our tests on 16 doped crystals with gaps under 1 eV in r²SCAN, it missed 66 measured coefficients by 20 μV/K in the median, and nine in ten by under 70."}, "notes": ["BoltzTraP2 interpolated the bands from 75 k-points that symmetry leaves distinct, and misses further points near the edges by about 1 meV.", "Each mass is that of one parabolic band with as many holes and the same conductivity or Seebeck coefficient.", "While one sign of carrier conducts, the coefficient depends on how the relaxation time changes with energy, and not on its length. The second set of values has scattering in proportion to the density of states, which in doped crystals missed measurements by more, nearly always falling short, and sometimes had the wrong sign.", "Doping only moves the Fermi level in the static crystal's bands, which is crude at 10²¹ per cm³. Phonon drag and polarons are left out, and whether the crystal can be so doped or so heated isn't calculated."], "caution": "Some of these results are doubtful; see the notes after them.", "values": {"net_doping_per_cm3": [1e+18, 1e+19, 1e+20, 1e+21], "seebeck_coefficient_microvolt_per_K": {"300 K": [501, 306, 132, 44], "600 K": [601, 404, 216, 88], "900 K": [668, 470, 279, 129]}, "seebeck_coefficient_with_scattering_by_density_of_states_microvolt_per_K": {"300 K": [445, 251, 87, 16], "600 K": [537, 340, 154, 38], "900 K": [588, 396, 205, 63]}, "conductivity_over_relaxation_time_1e18_per_ohm_m_s": {"300 K": [0.039, 0.39, 3.8, 30], "600 K": [0.036, 0.36, 3.5, 30], "900 K": [0.034, 0.34, 3.3, 30]}, "undoped_seebeck_coefficient_microvolt_per_K": {"900 K": -558}, "undoped_seebeck_coefficient_with_scattering_by_density_of_states_microvolt_per_K": {"900 K": -767}, "undoped_conductivity_over_relaxation_time_1e18_per_ohm_m_s": {"900 K": 0.00093}, "undoped_carriers_of_each_sign_per_cm3": {"900 K": 3900000000000000.0}, "fermi_level_below_the_valence_band_top_eV": {"300 K": [-0.09, -0.02, 0.06, 0.28], "600 K": [-0.23, -0.11, 0.03, 0.26], "900 K": [-0.4, -0.22, -0.03, 0.24]}, "conductivity_mass_in_electron_masses": {"300 K": [0.72, 0.72, 0.75, 0.94], "600 K": [0.78, 0.78, 0.8, 0.94], "900 K": [0.84, 0.84, 0.85, 0.95]}, "seebeck_mass_in_electron_masses": {"300 K": [1.1, 1.1, 1.1, 1.5], "600 K": [1.1, 1.2, 1.2, 1.6], "900 K": [1.3, 1.3, 1.3, 1.7]}, "highest_power_factor_over_relaxation_time_1e10_W_per_m_K2_s": {"300 K": 6.5, "600 K": 23, "900 K": 49}, "doping_at_that_power_factor_per_cm3": {"300 K": 1e+20, "600 K": 1e+21, "900 K": 1e+21}, "seebeck_coefficient_at_that_power_factor_microvolt_per_K": {"300 K": 129, "600 K": 88, "900 K": 129}, "with_a_coefficient_of_at_least_100_microvolt_per_K": {"highest_power_factor_over_relaxation_time_1e10_W_per_m_K2_s": {"600 K": 22}, "doping_at_that_power_factor_per_cm3": {"600 K": 7e+20}, "seebeck_coefficient_at_that_power_factor_microvolt_per_K": {"600 K": 100}}, "gap_of_these_bands_eV": 1.39}, "structure": {"cell": {"a": 6.102}, "sites": [["Cd", "4a", 0, 0, 0], ["Se", "4c", 0.25, 0.25, 0.25]], "relaxed_in": "r²SCAN+rVV10", "starting_structure": "a calculated one from the Materials Project"}, "ground_state": {"method": "r²SCAN+rVV10", "program": "dft", "energy_above_hull_meV_per_atom": 0, "magnetic_order": "none"}, "notes_on_the_results": {"notes": ["The bands are r²SCAN's, corrected by a fit to HSE06's own levels at 58 k-points. Near the edges the fit misses a point that is left out of it by about 1 meV, on average.", "The bands have a gap of 1.39 eV, against a gap of 0.96 eV in r²SCAN with spin–orbit coupling.", "Within 0.3 eV of their top, the valence bands have maxima at Γ (one valley, shared by 2 bands).", "The undoped values hang on the gap, and the coefficient above all on the assumption that electrons and holes have the same relaxation time. At 900 K they hold only for a perfect crystal, since a real one's defects can outnumber so few carriers. At 900 K the coefficient can be tens of μV/K off, since the sums count no state over 18 kT from the Fermi level. At 300 and 600 K the gap is too wide for the sums to give them.", "The highest power factor is sought among the dopings of 10¹⁷ to 10²¹ per cm³ that give the coefficient the carriers' own sign, and leave the Fermi level within 0.5 eV of the gap. At 600 and 900 K it is still rising at one of those limits. At 600 K its coefficient is under 100 μV/K in size, so the carriers' own conduction of heat would leave a poor thermoelectric.", "The remaining notes are on the crystal's structure and ground state.", "At its size, the gap in r²SCAN+rVV10 is typically 20 to 40% too narrow, by our tests, and can be under half the real one."]}, "run_times": {"this_property": ["r²SCAN single point, 2 runs (2 atoms): 1 s (6×6×6 k-mesh) and 3 s (9×9×9 k-mesh) on 4 vCPUs.", "r²SCAN single point with band energies, 2 runs (2 atoms, 6×6×6 k-mesh): 2 s (bands at 2 k-points) and 3 s (bands at 45 k-points) on 4 vCPUs (Intel Xeon).", "r²SCAN+SOC single point with band energies, 5 runs (2 atoms, 6×6×6 k-mesh): from 4 s (bands at 7 k-points) to 17 s (bands at 35 k-points) on 4 vCPUs, summing to 47 s.", "Gaussian-process model of a hybrid's correction to the bands, 3 runs: 1 s each on 4 vCPUs (AMD EPYC), summing to 3 s.", "HSE06+SOC single point with band energies, 2 runs (2 atoms, 5×5×5 k-mesh, light settings): 2.4 min (bands at 20 k-points) and 2.6 min (bands at 28 k-points) on 16 vCPUs.", "BoltzTraP2, band interpolation and Boltzmann transport (2 atoms, 8 bands, 75 irreducible k-points): 16 s on 4 vCPUs (AMD EPYC).", "BoltzTraP2, band interpolation and search for valleys (2 atoms, 8 bands, 75 irreducible k-points): 20 s on 4 vCPUs (AMD EPYC).", "Together these used 86 vCPU-minutes."]}}